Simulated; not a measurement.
{"formula": "Cu3AsS4", "space_group": "Pmn2_1", "property": "point defect", "of": {"defect": "F on S's site", "site": ["S", "2a", 0, 0.8268, 0.8646]}, "method": {"name": "r²SCAN supercell at one k-point, searched from several starting structures in PBEsol, corrected for its size, and set against HSE06's band edges", "program": "VASP 6.6.1, with our DFT code for the band edges and the permittivity, and pydefect 0.10.1 for the correction", "known_error": "Twenty donors' levels were 0.15 eV from measured ones on average, but the seven deeper than 0.1 eV were 0.4 off and the worst 1.4; formation energies were 0.5 eV off for Schottky and Frenkel pairs, nearly all in halides, and a like calculation of neutral oxygen vacancies was 0.8 eV off."}, "notes": ["F₂ is taken as no richer than at 1000 K and 1 bar, and all else is at 0 K.", "Only the nearest neighbours are listed, so longer bonds may be left out.", "The remaining notes are on the crystal's structure and ground state.", "r²SCAN puts Cu's and Ag's filled d levels too high, so such a compound's gap is typically 0.6 to 1.1 eV too narrow, and can close."], "caution": "Some of these results are doubtful; see the notes after them.", "structure": {"cell": {"a": 7.373, "b": 6.407, "c": 6.127}, "sites": [["Cu", "2a", 0, 0.1595, 0], ["Cu", "4b", 0.2494, 0.3285, 0.5047], ["As", "2a", 0, 0.83, 0.498], ["S", "2a", 0, 0.1575, 0.3719], ["S", "2a", 0, 0.8268, 0.8646], ["S", "4b", 0.2489, 0.6626, 0.3747]], "relaxed_in": "r²SCAN", "starting_structure": "a measured one from the Crystallography Open Database"}, "values": {"host_band_gap_eV": 0.94, "stable_charges": [0, -1], "further_charges_may_be_stable": true, "transition_levels": [{"charges": "0/-1", "above_valence_band_eV": null, "below_conduction_band_eV": null}], "formation_energy_with_fermi_level_at_valence_band_top_eV": {"0": null, "-1": 1.27}, "formation_energy_with_fermi_level_in_mid_gap_eV": 0.8, "growth_for_these_energies": {"favours_the_defect": "most", "chemical_potentials_from_elements_at_0_K_eV": {"F": -2.79, "S": 0.0}, "in_equilibrium_with": ["the phases into which the crystal would decompose, in its place", "solid Cu₉As₄S₁₂ (structure by analogy)", "solid CuS from our own calculations", "solid AsF₃ from the Materials Project"]}}, "ground_state": {"method": "r²SCAN", "program": "our DFT code", "energy_above_hull_meV_per_atom": 24, "magnetic_order": "none"}, "notes_on_the_results": {"notes": ["Charges from +1 to −1 were calculated, in a supercell of 64 atoms whose images lie 11.5 Å apart. There, at one mean-value k-point, away from Γ, VASP relaxed ten defect structures with PBEsol, and then, with r²SCAN, the best at each charge that the defect held. A relaxation stops, often at its first step in the second functional, once it is predicted to gain under 4 meV more in the first or 8 meV in the second, and that gain is counted. One that runs out of steps may have up to 50 meV left. The size correction (after Kumagai and Oba) uses a static permittivity of 13.2 to 14.4 by axis, from our DFT code's perturbation theory with r²SCAN. That functional gives this crystal a direct gap of only 0.16 eV, so the permittivity is a rough one, from a coarse k-mesh that avoids the points of high symmetry. Of three sites it is on the one that is lowest at a charge of +1, by 0.06 and 0.12 eV in PBEsol. Its other charges were started only there, and on another site its levels may differ.", "Aligned by the mean electrostatic potential, HSE06's valence-band top lies 0.61 eV below r²SCAN's, and its conduction-band bottom 0.15 eV above r²SCAN's, whose gap is 0.18 eV with the supercell's settings. Unless it is said below, a deep level stays put while those edges move, so its depth changes by that edge's shift.", "The level (0/−1) isn't settled: at a charge of 0, not every starting structure settled in the search for a distortion that traps its hole. It isn't known whether the defect can turn positive.", "At a charge of −1, it has 3 Cu at 2.13 to 2.18 Å, where S had 1 As at 2.25 Å and 3 Cu at 2.27 Å (of which 1 As is now 2.82 Å away), and lies 0.8 Å off the site.", "These energies put the crystal 24 meV per atom above its competing phases of other formulas, which is within the functional's error, so it is taken as level with them, which narrows the chemical potentials' range or fixes them.", "These further numbers aren't settled. With a calculated band mass of 0.6 free-electron masses, a hydrogen-like model would bind the hole at a charge of 0 by roughly 0.043 eV.", "By a count of its electrons it could be a donor, but no run at a positive charge gave a state that is counted. r²SCAN's valence band lies above HSE06's, and may cover a donor level. So any level near that band may be wrong, and a positive charge may be stable.", "These numbers aren't settled, and are only for information. With the Fermi level at the valence-band top, the formation energy came out at 1.23 eV or less at a charge of 0. A bound isn't a run's energy, but that of the next charge with a weakly bound carrier added.", "Another form of this crystal is 2 meV per atom lower, so this one may be unstable to a distortion that this supercell can't hold."]}, "run_times": {"this_property": ["Our DFT code, r²SCAN single point (16 atoms, 36 k-points): 14 s on 4 vCPUs (AMD EPYC).", "Our DFT code, HSE06 single point with band energies, 2 runs (16 atoms, 54 k-points): 2.5 min (bands at 2 k-points) and 2.8 min (bands at 4 k-points) on 16 vCPUs (AMD EPYC).", "Our DFT code, HSE06 single point (16 atoms, 54 k-points): 87 s on 16 vCPUs (AMD EPYC).", "Our DFT code, r²SCAN single point with band energies (16 atoms, 64 k-points, bands at 4 k-points): 14 s on 4 vCPUs (AMD EPYC).", "Our DFT code, r²SCAN DFPT permittivity and Born charges with their ground state (16 atoms, 36 k-points): 4.2 min on 16 vCPUs (AMD EPYC).", "Our DFT code, r²SCAN DFPT Γ-point phonons with their ground state (16 atoms, 36 k-points): 45 min on 16 vCPUs (AMD EPYC).", "pydefect, finite-size charge corrections, 9 runs: 2 s each on 4 vCPUs, summing to 18 s.", "Its runs, timed or not, include those on the perfect crystal, and any on an element, but not those behind its hull of competing phases."]}}